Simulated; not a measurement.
{"formula": "Gd(OH)2Cl", "space_group": "P2_1/m", "property": "Bader charges", "method": {"name": "r²SCAN, with Bader's analysis of the density", "program": "our DFT code", "known_error": "In our tests on over 100 crystals, our DFT code's and VASP's mean charges of an element differed by 0.01 e in the median, and by about 0.3 e at most, in perchlorates, where our DFT code's match a calculation with all the electrons."}, "notes": ["A Bader charge is not an oxidation state: in a salt it's usually smaller, and in an alloy it also counts how the atoms share the space.", "Our own script averages the atoms' charges, and gives any maximum of the density on a bond between two like atoms of a non-metal or metalloid to those atoms.", "The remaining notes are on the crystal's structure and ground state.", "The gap in r²SCAN is typically 20 to 30% too narrow, by our tests.", "r²SCAN can choose the wrong magnetic order, or give one to a crystal that really has none."], "values": {"mean_charges_e": {"Gd": 2.23, "O": -1.31, "H": 0.58, "Cl": -0.77}, "mean_basin_volumes_Å3": {"Gd": 14.5, "O": 13.2, "H": 2.3, "Cl": 27.0}}, "structure": {"cell": {"a": 6.163, "b": 3.747, "c": 6.72, "beta": 110.95}, "sites": [["Gd", "2e", 0.1983, 0.25, 0.3741], ["O", "2e", 0.0652, 0.25, 0.6629], ["O", "2e", 0.6016, 0.25, 0.4158], ["H", "2e", 0.181, 0.25, 0.805], ["H", "2e", 0.6164, 0.25, 0.2775], ["Cl", "2e", 0.7435, 0.25, 0.9369]], "relaxed_in": "r²SCAN", "starting_structure": "a measured one from the Crystallography Open Database"}, "ground_state": {"method": "r²SCAN", "program": "our DFT code", "energy_above_hull_meV_per_atom": 0, "magnetic_order": "antiferromagnetic"}, "run_times": {"this_property": ["Our DFT code, r²SCAN single point with Bader charges (24 atoms, 135 k-points, spin-polarised): 30 s on 16 vCPUs (AMD EPYC)."]}}